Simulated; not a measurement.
{"formula": "Na4Ca2SiP4", "space_group": "Cc", "property": "effective masses", "method": {"name": "r²SCAN without spin–orbit coupling or phonons, as the bare bands' conductivity masses, averaged over each edge's carriers at 300 K", "program": "The DFT code and BoltzTraP2 26.3.1", "known_error": "In our tests against HSE06 with spin–orbit coupling, r²SCAN's mean masses were 8% off for the electrons of 12 semiconductors and 13% off for the holes of nine, which were mostly too light."}, "notes": ["A carrier's mass is the harmonic mean over directions.", "The distance to the next band is the least at one k-point, among the states within 0.1 eV of the edge.", "The remaining notes are on the crystal's structure and ground state.", "The gap in r²SCAN is typically 20 to 30% too narrow, by our tests."], "structure": {"cell": {"a": 9.124, "b": 15.721, "c": 6.974, "beta": 92}, "sites": [["Na", "4a", 0, 0.0721, 0], ["Na", "4a", 0.0819, 0.4246, 0.5467], ["Na", "4a", 0.0821, 0.2346, 0.7079], ["Na", "4a", 0.2957, 0.3544, 0.0244], ["Ca", "4a", 0.0011, 0.2623, 0.2087], ["Ca", "4a", 0.2867, 0.025, 0.7038], ["Si", "4a", 0.2946, 0.1663, 0.3198], ["P", "4a", 0.0859, 0.0967, 0.408], ["P", "4a", 0.2872, 0.302, 0.423], ["P", "4a", 0.2936, 0.162, 0.9917], ["P", "4a", 0.494, 0.095, 0.4417]], "relaxed_in": "r²SCAN", "starting_structure": "a calculated one from the Materials Project"}, "values": {"electron_mass_mₑ": 0.38, "electron_masses_by_direction_mₑ": {"normal to the bc plane": 0.3, "along b": 0.33, "along c": 0.7}, "electron_density_of_states_mass_mₑ": 0.38, "effective_density_of_conduction_states_at_300_K_per_cm3": 6e+18, "conduction_bottom_at": "Γ", "distance_to_the_next_conduction_band_eV": 0.9, "hole_mass_mₑ": 1.4, "hole_masses_by_direction_mₑ": {"at 13° from the normal to the ab plane": 0.76, "at 13° from a": 2.3, "along b": 3.0}, "hole_density_of_states_mass_mₑ": 2.2, "effective_density_of_valence_states_at_300_K_per_cm3": 8.4e+19, "valence_top_at": "Γ", "distance_to_the_next_valence_band_eV": 0.0}, "ground_state": {"method": "r²SCAN", "program": "dft", "energy_above_hull_meV_per_atom": 0, "magnetic_order": "none"}, "run_times": {"this_property": ["r²SCAN single point with band energies, 6 runs (22 atoms, 24 k-points): from 15 s (bands at 39 k-points) to 56 s (bands at 320 k-points) on 16 vCPUs, summing to 3.0 min.", "BoltzTraP2, band interpolation and Boltzmann transport (22 atoms, 7 bands, 721 irreducible k-points): 19 s on 4 vCPUs (AMD EPYC).", "Together these used 50 vCPU-minutes."]}}